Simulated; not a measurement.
{"formula": "SrCaNi(PO4)2", "space_group": "P-1", "property": "orbital make-up of the electronic states", "method": {"name": "r²SCAN+U (U = 2.4 eV on Ni), with Löwdin's projections of the states", "program": "our DFT code", "known_error": "In our tests on eleven compounds of Cr to Ni, VASP's U, which acts on other orbitals than our DFT code's, gave the d states 1 to 9 points more of the valence edge, in one made the lowest empty state another band's, and moved the d states' centre up by up to 0.4 eV and the anion's p down by up to 0.6 in the five where those were compared, while another choice of orbitals often changes a share by 10 to 60% of itself."}, "notes": ["Our DFT code projects the states on free atoms' orbitals, made orthogonal by Löwdin's method, and our own script averages over energy, so counts and shares are approximate.", "A shell's centre is the mean energy of the middle 80% of its filled states, over all its element's atoms, and its marks are the means around their 10% and 90% points. Its count includes its share of the bonds, so a formally empty shell has one too.", "What a shell has below the lowest energy that is counted, as in the 2s bands of N, O and F, is left out, so its count can be short.", "Energies are from the valence-band top, and states are counted down to −12 eV. A shell may have gaps between its marks, so its centre is a mean and needn't be a level. Weight in a distant band can pull a mark far out, and the centre too.", "The U lowers the filled states of the shell that it acts on and raises the empty ones, so these figures depend on its size.", "The shares of the highest filled and the lowest empty state are means over any states that are degenerate with them. Those within 0.3 eV can differ, since a flatter band nearby can outweigh that state.", "The rest of the states lies in shells that aren't named, such as most elements' outer s, or in no orbital, as between the atoms. Most metals' empty p shells aren't projected on, so their neighbours' counts and shares take in part of that weight.", "The empty d shells of Sr and Ca are projected on for the shares, and not for the counts.", "The d shells of Sr and Ca are wide enough to take in part of the neighbours' states, so their weight in the filled states can be too high.", "The remaining notes are on the crystal's structure and ground state.", "In our tests on oxides of divalent Mn or Ni, the gap in r²SCAN with a U was mostly too narrow, by up to 1.8 eV.", "r²SCAN+U can choose the wrong magnetic order, or give one to a crystal that really has none."], "values": {"filled_shells": {"Ni 3d": {"electrons_per_atom": 8.2, "centre_eV": -2.62, "lower_mark_eV": -5.1, "upper_mark_eV": -0.8}, "P 3p": {"electrons_per_atom": 1.0, "centre_eV": -5.02, "lower_mark_eV": -6.0, "upper_mark_eV": -2.7}, "O 2p": {"electrons_per_atom": 5.1, "centre_eV": -2.77, "lower_mark_eV": -6.0, "upper_mark_eV": -0.5}}, "shares_within_0.3_eV_of_the_valence_band_top_percent": {"O 2p": 87, "Ni 3d": 10, "Sr 4d": 1, "the rest": 2}, "shares_within_0.3_eV_of_the_conduction_band_bottom_percent": {"Ni 3d": 86, "O 2p": 8, "P 3p": 1, "the rest": 5}, "shares_of_the_highest_filled_state_percent": {"O 2p": 82, "Ni 3d": 15, "the rest": 2}, "shares_of_the_lowest_empty_state_percent": {"Ni 3d": 84, "O 2p": 8, "P 3p": 1, "the rest": 6}}, "structure": {"cell": {"a": 5.627, "b": 6.855, "c": 9.312, "alpha": 109.12, "beta": 101.34, "gamma": 98.41}, "sites": [["Sr", "2i", 0.23, 0.1931, 0.4343], ["Ca", "2i", 0.5139, 0.4238, 0.164], ["Ni", "2i", 0.1425, 0.852, 0.0585], ["P", "2i", 0.1134, 0.5827, 0.2746], ["P", "2i", 0.3434, 0.0339, 0.7998], ["O", "2i", 0.0838, 0.4095, 0.1109], ["O", "2i", 0.1094, 0.4578, 0.6596], ["O", "2i", 0.1335, 0.9666, 0.8737], ["O", "2i", 0.1452, 0.7997, 0.2578], ["O", "2i", 0.2353, 0.0048, 0.6301], ["O", "2i", 0.3541, 0.5664, 0.3797], ["O", "2i", 0.4557, 0.0999, 0.1906], ["O", "2i", 0.4887, 0.2646, 0.905]], "relaxed_in": "r²SCAN+U (U = 2.4 eV on Ni)", "starting_structure": "a calculated one from the Materials Project"}, "ground_state": {"method": "r²SCAN+U", "program": "our DFT code", "energy_above_hull_meV_per_atom": 22, "magnetic_order": "antiferromagnetic"}, "run_times": {"this_property": ["Our DFT code, r²SCAN+U single point with density of states, 2 runs (52 atoms, 36 k-points, 336-point k-mesh for the density of states, spin-polarised): 5.8 to 7.5 min each on 16 vCPUs (AMD EPYC).", "Of these, the runs added for the analysis of the shells (methods run: r²SCAN+U) used 92 vCPU-minutes.", "Of these, the runs added for the analysis of the band edges (methods run: r²SCAN+U) used 2.0 vCPU-hours.", "A calculation may also rest on runs that weren't added for it."]}}